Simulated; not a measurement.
{"formula": "K4PdP2S8", "space_group": "P-1", "property": "relaxed structure and formation energy", "method": {"name": "r²SCAN+rVV10", "program": "dft", "known_error": "On compounds with a large volume per atom in our tests, it missed measured formation enthalpies by 0.06 eV per atom and volumes by 1.7% on average. Its competing phases and elements may have used any of our builds. Put on one zero, their energies agreed within 0.13 meV per atom in nine of ten, but about one magnetic run in fifty ended in another state."}, "notes": ["A learned potential took the relaxation's first steps, and DFT finished it. No distortion of lower symmetry was looked for, except any that an order of spins or orbitals brings, so the crystal may be unstable against one.", "The hull is built from a list of measured and predicted phases of these elements, in the same method. Most of those were relaxed by a learned potential and then loosely by DFT, which in a few left the potential's cell as it was.", "In our tests the cohesive energies of 22 transition metals missed by 0.4 eV per atom on average, and a compound carries its elements' errors in proportion.", "A label such as K1 counts that element's sites, in the structure's order.", "Our list of phases has no other structure of this formula, so none was compared.", "The gap in r²SCAN+rVV10 is typically 20 to 30% too narrow, by our tests."], "structure": {"cell": {"a": 6.335, "b": 6.812, "c": 8.939, "alpha": 88.46, "beta": 81.84, "gamma": 84.4}, "sites": [["K", "2i", 0.2486, 0.7848, 0.5289], ["K", "2i", 0.2962, 0.3341, 0.1409], ["Pd", "1a", 0, 0, 0], ["P", "2i", 0.1728, 0.2719, 0.7371], ["S", "2i", 0.1369, 0.8074, 0.1923], ["S", "2i", 0.2177, 0.533, 0.8214], ["S", "2i", 0.2446, 0.2629, 0.5098], ["S", "2i", 0.3289, 0.041, 0.8492]], "relaxed_in": "r²SCAN+rVV10", "before_relaxation": {"source": "a calculated one from the Materials Project", "space_group": "P-1", "cell": {"a": 6.478, "b": 7, "c": 9.126, "alpha": 87.69, "beta": 82.28, "gamma": 84.62}, "sites": [["K", "2i", 0.254, 0.78, 0.524], ["K", "2i", 0.2892, 0.337, 0.1384], ["Pd", "1a", 0, 0, 0], ["P", "2i", 0.1731, 0.2683, 0.7374], ["S", "2i", 0.1317, 0.8034, 0.1887], ["S", "2i", 0.2238, 0.524, 0.8137], ["S", "2i", 0.24, 0.2533, 0.5151], ["S", "2i", 0.3219, 0.0415, 0.8516]]}}, "values": {"formation_energy_eV_per_atom": -0.994, "energy_above_hull_meV_per_atom": 0, "cohesive_energy_eV_per_atom": 3.65, "band_gap_eV": 1.9, "gap_is_direct": true, "least_direct_gap_eV": 1.9, "density_g_per_cm3": 2.54, "volume_Å3_per_atom": 25.33, "magnetic_order": "none", "dimensions_of_bonding": 3, "is_polar": false, "nearest_neighbours_Å": {"P–S": 2.01, "Pd–S": 2.35, "K–S": 3.08}, "neighbours": {"K1": "7 S at 3.08 to 3.57 Å [2 more S at 4.15 to 4.22 Å]", "K2": "8 S (7 at 3.21 to 3.36 and 1 at 3.82 Å) and 1 Pd at 3.46 Å [1 more S at 4.38 Å]", "Pd": "4 S at 2.35 Å [PdS₄ square, angles 83 to 97°]", "P": "4 S (1 at 2.01, 1 at 2.02 and 2 at 2.09 Å)", "S1": "1 P at 2.09 Å, 1 Pd at 2.35 Å (P–S–Pd 88°) and 3 K (1 at 3.18, 1 at 3.31 and 1 at 3.82 Å)", "S2": "1 P at 2.01 Å and 4 K at 3.08 to 3.36 Å", "S3": "1 P at 2.02 Å and 5 K at 3.17 to 3.57 Å", "S4": "1 P at 2.09 Å, 1 Pd at 2.35 Å (P–S–Pd 88°) and 3 K (1 at 3.30, 1 at 3.32 and 1 at 3.51 Å)"}, "shortest_distances_of_other_pairs_Å": {"K–P": 3.8}, "lowest_mixture_of_other_formulas": [{"formula": "K3PS4", "space_group": "Pnma", "share_of_atoms": 0.533, "formation_energy_eV_per_atom": -1.195, "structure_is_from": "the Materials Project"}, {"formula": "KPdPS4", "space_group": "I4/mcm", "share_of_atoms": 0.467, "formation_energy_eV_per_atom": -0.726, "structure_is_from": "OQMD"}], "energy_above_that_mixture_meV_per_atom": -18}, "notes_on_the_results": {"notes": ["Through its 4 S, Pd shares edges with 2 P. Through its 4 S, P shares an edge with 1 Pd. That count leaves out K.", "The formation energy is relative to bcc K, fcc Pd (ferromagnetic in r²SCAN+rVV10, unlike the real metal; the moments lower that metal by about 10 meV per Pd atom), black P (measured enthalpies usually start from red P or else from white P, which lies higher) and orthorhombic S₈.", "No moments survive from a start with parallel spins.", "The band gap is direct, at the zone-boundary point k = (0.5, 0, 0). Here k is in the reciprocal axes of the conventional cell."]}, "run_times": {"relaxation_and_ground_state": ["r²SCAN+rVV10 single point, 2 runs (15 atoms): 8 s (24 k-points, spin-polarised) and 12 s (108 k-points) on 16 vCPUs (AMD EPYC).", "r²SCAN+rVV10 relaxation (15 atoms, 24 k-points, 6 steps): 15 s on 16 vCPUs (AMD EPYC).", "r²SCAN+rVV10 single point with band energies, 2 runs (15 atoms, 24 k-points): 7 s (bands at 16 k-points) and 12 s (bands at 106 k-points) on 16 vCPUs (AMD EPYC).", "Together these used 14 vCPU-minutes."]}}